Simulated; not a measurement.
{"formula": "Mo2SbSe2", "space_group": "P2_1/m", "property": "relaxed structure and formation energy", "method": {"name": "r²SCAN", "program": "dft", "known_error": "On compounds other than oxides and halides in our tests, it missed measured formation enthalpies by 0.06 eV per atom and volumes by 1.6% on average. Its competing phases and elements may have used any of our builds. Put on one zero, their energies agreed within 0.13 meV per atom in nine of ten, but about one magnetic run in fifty ended in another state."}, "notes": ["A learned potential took the relaxation's first steps, and DFT finished it. No distortion of lower symmetry was looked for, except any that an order of spins or orbitals brings, so the crystal may be unstable against one.", "The values with spin–orbit coupling rest on a further run, with no atom moved. All the others leave it out.", "The hull is built from a list of measured and predicted phases of these elements, in the same method. Most of those were relaxed by a learned potential and then loosely by DFT, which in a few left the potential's cell as it was.", "In our tests the cohesive energies of 22 transition metals missed by 0.4 eV per atom on average, and a compound carries its elements' errors in proportion.", "The states at the Fermi level are averaged over about 0.1 eV.", "A label such as Mo1 counts that element's sites, in the structure's order.", "The formation energy is relative to bcc Mo, rhombohedral Sb and trigonal Se.", "Our list of phases has no other structure of this formula, so none was compared."], "caution": "Some of these results are doubtful; see the notes after them.", "structure": {"cell": {"a": 6.68, "b": 3.281, "c": 9.523, "beta": 103.53}, "sites": [["Mo", "2e", 0.1009, 0.25, 0.1142], ["Mo", "2e", 0.3352, 0.25, 0.5162], ["Sb", "2e", 0.9914, 0.25, 0.6567], ["Se", "2e", 0.4901, 0.25, 0.3005], ["Se", "2e", 0.7272, 0.25, 0.0147]], "relaxed_in": "r²SCAN", "before_relaxation": {"source": "a calculated one from the Alexandria database", "space_group": "P2_1/m", "cell": {"a": 6.721, "b": 3.276, "c": 9.529, "beta": 103.76}, "sites": [["Mo", "2e", 0.1034, 0.25, 0.117], ["Mo", "2e", 0.3329, 0.25, 0.5152], ["Sb", "2e", 0.9942, 0.25, 0.6568], ["Se", "2e", 0.4906, 0.25, 0.2992], ["Se", "2e", 0.7283, 0.25, 0.017]]}}, "values": {"formation_energy_eV_per_atom": -0.416, "energy_above_hull_meV_per_atom": 46, "cohesive_energy_eV_per_atom": 4.19, "band_gap_eV": 0.0, "states_at_fermi_level_per_eV_per_atom": 0.42, "unenhanced_sommerfeld_coefficient_mJ_per_K2_per_mol_of_atoms": 0.99, "density_g_per_cm3": 7.72, "volume_Å3_per_atom": 20.29, "magnetic_order": "none", "list_of_orders": [{"order": "parallel spins", "energy_meV_per_magnetic_atom": -0.6}, {"order": "no moments", "energy_meV_per_magnetic_atom": 0}], "formation_energy_with_spin_orbit_eV_per_atom": -0.414, "band_gap_with_spin_orbit_eV": 0.0, "states_at_fermi_level_with_spin_orbit_per_eV_per_atom": 0.42, "dimensions_of_bonding": 3, "is_polar": false, "nearest_neighbours_Å": {"Mo–Se": 2.45, "Mo–Sb": 2.91}, "neighbours": {"Mo1": "4 Se (1 at 2.45, 2 at 2.48 and 1 at 2.78 Å), 4 Mo (2 at 2.80 and 2 at 3.28 Å) and 2 Sb at 2.91 Å", "Mo2": "3 Se (2 at 2.48 and 1 at 2.51 Å), 4 Mo (2 at 2.82 and 2 at 3.28 Å) and 3 Sb (2 at 2.91 and 1 at 2.92 Å)", "Sb": "5 Mo (4 at 2.91 and 1 at 2.92 Å) and 4 Sb (2 at 3.28 and 2 at 3.43 Å)", "Se1": "4 Mo (2 at 2.48, 1 at 2.51 and 1 at 2.78 Å)", "Se2": "3 Mo (1 at 2.45 and 2 at 2.48 Å)"}, "lowest_mixture_of_other_formulas": [{"formula": "MoSe2", "space_group": "R3m", "share_of_atoms": 0.45, "formation_energy_eV_per_atom": -0.749, "structure_is_from": "the Materials Project"}, {"formula": "MoSb2Se", "space_group": "P2_1/c", "share_of_atoms": 0.4, "formation_energy_eV_per_atom": -0.314, "structure_is_from": "the Materials Project"}, {"formula": "Mo", "share_of_atoms": 0.15}], "energy_above_that_mixture_meV_per_atom": 46}, "notes_on_the_results": {"notes": ["Through its 4 Se, Mo1 shares edges with 2 Mo, and corners with 5 Mo (Mo–Se–Mo 83 to 132°). Through its 3 Se, Mo2 shares edges with 2 Mo, and corners with 5 Mo (Mo–Se–Mo 83 to 132°). That count leaves out Sb.", "The relaxed crystal is itself among the listed phases, one built by analogy with a form of Mo₂SbS₂.", "This is the lowest state found from eight collinear starts. The list's distances and energies, per Mo, are from rougher runs with fewer k-points, on the structure relaxed from parallel spins. The differences below zero are too small for those runs to tell, and the lowest had no final run."]}, "run_times": {"relaxation_and_ground_state": ["The learned potential PET-MAD, first guess at the structure, which DFT may not use (10 atoms): 13 s on 4 vCPUs (AMD EPYC).", "r²SCAN single point, 3 runs (10 atoms): from 13 s (200 k-points, light settings) to 18 s (48 k-points, spin-polarised) on 4 vCPUs (AMD EPYC), summing to 46 s.", "r²SCAN single point, 11 runs: from 9 s (10 atoms, 168 k-points, spin-polarised, light settings) to 25 s (10 atoms, 440 k-points, spin-polarised) on 16 vCPUs (AMD EPYC), summing to 2.9 min.", "r²SCAN relaxation, 2 runs (10 atoms, 180 k-points, spin-polarised, 7 steps): 28 to 29 s each on 16 vCPUs (AMD EPYC).", "r²SCAN single point with band energies (10 atoms, 210 k-points, bands at 306 k-points): 24 s on 16 vCPUs (AMD EPYC).", "r²SCAN single point with density of states (10 atoms, 108 k-points, 864-point k-mesh for the density of states): 10 s on 16 vCPUs (AMD EPYC).", "r²SCAN+SOC single point with density of states (10 atoms, 108 k-points, 864-point k-mesh for the density of states): 34 s on 16 vCPUs (AMD EPYC).", "Together these used 83 vCPU-minutes."]}}